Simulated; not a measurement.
{"material": "amorphous SiO₂/largely crystalline HfO₂ with an oxide layer of 75% Ge and 25% Sc", "family": "dipole layers between amorphous silica and largely crystalline hafnia", "design": {"dopant": "Ge", "codopant": "Sc", "share": 25}, "added_cations_1e14_per_cm2": {"Ge": 5.44, "Sc": 1.81}, "method": "Learned potentials made this structure. NEP89 quenched the two films, and PET-MAD relaxed them, and then, with every mass set to 25 u, melted the middle of the stack at 5000 K, held it at 3200 K for 4.5 ps, cooled it to 1400 K in 9 ps and then to 100 K, and relaxed it. r²SCAN at 500 eV (PAW, Γ point, dipole correction) then relaxed it for up to 12 steps, towards 0.12 eV/Å. Atoms tagged 0 stayed where the potentials put them, and those tagged 2 moved as one body. The undoped stacks' and crystalline oxides' values were calculated beforehand in the DFT code, with the same PAW files. A threshold shift is the vacuum step of a blank, which is the same stack with a layer of HfO₂, less this stack's.", "check_against_measurements": "This method missed its check: for six elements, differences between mean shifts were 0.32 V off, where 0.25 was allowed and predicting no change gives 0.44. That supports a large change's direction, and not its size. The other quantities are unchecked. No measured shift was compared for Ge. Measured with Sc alone, in other stacks: −0.05 V for a whole film of its oxide, with fixed charge taken out (Adachi et al., ECS Transactions 11(4), 157, 2007).", "limits": "There is no silicon channel, gate metal or fixed charge, and the layer was put at the interface by hand. The potentials have no explicit long-range electrostatics. PET-MAD's energies favour large dipoles more than r²SCAN's do, so it probably exaggerates differences between layers. The slab's free faces can set its gap. The melt's height is fixed by an assumed volume for each oxide, which the added thickness mostly repeats.", "note": "This is one small glass. Its step scatters from glass to glass by 0.6 to 1.2 V, depending on the layer, so only the mean of many is a prediction. A state's shares are as the DFT code divides it among the atoms, and another division would give other shares.", "zero_of_the_shifts": "The blank only adds HfO₂ to HfO₂, which should shift nothing, yet its vacuum step lies 0.26 ± 0.05 V from that of the stack with no layer, for an unknown cause. So the zero of these shifts is unsure by about that much, and those from the blank were mostly more negative than the measured ones. This layer's mean shift is negative from the blank and positive from the stack with no layer, so the calculation doesn't show which way it moves a threshold.", "threshold_shift_of_all_cells_V": {"mean": -0.176, "standard_error": 0.079, "cells": 125, "mean_from_the_stack_with_no_layer": 0.093}, "r2SCAN": {"vacuum_step_hafnia_less_silica_eV": -0.668, "slab_gap_eV": 3.957, "highest_filled_state_shares": {"O": 0.96, "Si": 0.0, "Hf": 0.04, "Ge": 0.0, "Sc": 0.0}, "lowest_empty_state_shares": {"O": 0.26, "Si": 0.02, "Hf": 0.03, "Ge": 0.04, "Sc": 0.65}, "threshold_shift_V": -0.502, "largest_force_left_eV_per_angstrom": 0.104, "dopants": {"Ge": {"effective_coordination_number": 3.97, "oxygen_bond_angstrom": 1.748, "share_of_its_oxygens_on_Si": 0.3, "share_of_its_oxygens_on_Hf": 0.61}, "Sc": {"effective_coordination_number": 4.04, "oxygen_bond_angstrom": 2.04, "share_of_its_oxygens_on_Si": 0.5, "share_of_its_oxygens_on_Hf": 0.38}}, "Si_O_Si_bridges": 42, "oxygens_on_one_Si": 12, "O_O_bonds": 0}, "structure_from_the_learned_potentials": {"cell_angstrom": [10.5, 10.5, 29.0], "elements": "O O O O O Si Si O O O O O O O Si O O Si O O O Si Si Si Si O O Si O O O Si O Si O O O O O O O Si O O O Si O Si O O Si Si O O Si O Si O O Si Si O O O Si O Si O O Si O Si Hf Hf Hf Hf Hf O O O O Hf O O Hf O Hf Hf Hf O O O O Hf O Hf O O O O O O O O O O O O O O O Hf Hf O Hf O Hf O O O Hf O Hf O O O O Hf O Hf O Hf Hf Hf O O O O O O O O O Hf Ge O Ge O Ge O O O O Ge O O O O O Sc O O O Sc Ge Ge O", "tags": "11101111001111100001111010001011000001101101100001000001001011000110000121212121212221212211122211122221221121121221221211112211111121221221221111111111111111111111111", "positions_angstrom": [[1.158, 2.208, 11.161], [2.32, 7.964, 10.681], [2.14, 4.637, 10.16], [6.349, 4.383, 5.838], [6.909, 9.12, 9.166], [4.159, 9.305, 14.306], [3.354, 7.844, 11.916], [4.804, 7.669, 11.22], [3.03, 7.819, 6.19], [0.044, 4.913, 8.568], [10.361, 0.424, 9.927], [7.699, 4.33, 11.659], [8.062, 0.406, 10.821], [5.261, 5.028, 11.01], [1.954, 0.847, 11.706], [4.617, 9.996, 6.358], [5.6, 1.878, 5.844], [1.66, 4.864, 8.624], [2.139, 3.711, 7.592], [3.438, 9.161, 12.851], [7.558, 8.637, 11.819], [6.263, 3.782, 11.252], [2.473, 9.097, 9.518], [7.954, 4.515, 6.102], [5.89, 6.509, 11.101], [3.749, 8.804, 8.539], [10.024, 2.492, 7.524], [2.183, 3.877, 5.971], [6.566, 2.977, 9.885], [4.959, 3.397, 7.917], [4.242, 0.32, 14.84], [8.998, 3.791, 12.438], [3.728, 3.622, 5.541], [8.817, 10.15, 6.238], [9.662, 0.844, 5.506], [1.021, 2.878, 5.376], [1.15, 9.013, 8.537], [5.578, 2.844, 12.374], [6.66, 6.666, 9.669], [2.187, 6.271, 8.029], [3.088, 6.575, 12.845], [4.702, 1.576, 11.815], [5.723, 0.973, 8.317], [9.336, 8.587, 10.006], [2.464, 10.465, 10.401], [6.803, 7.678, 8.389], [1.872, 5.429, 5.563], [10.202, 9.527, 9.02], [5.679, 7.827, 7.22], [1.024, 0.142, 12.804], [5.149, 3.364, 6.29], [10.038, 2.383, 5.896], [9.385, 9.998, 7.739], [8.171, 4.303, 7.717], [5.798, 0.552, 6.734], [4.308, 1.96, 10.247], [9.48, 3.697, 8.466], [8.848, 3.365, 5.356], [9.144, 2.142, 12.206], [4.233, 8.568, 7.025], [7.905, 9.31, 10.41], [9.195, 2.838, 9.799], [7.244, 10.468, 6.355], [8.555, 5.945, 5.585], [9.135, 7.288, 6.305], [1.907, 4.25, 13.151], [5.344, 2.33, 9.066], [8.223, 7.359, 7.664], [0.26, 7.228, 6.482], [1.817, 6.752, 6.518], [8.934, 8.699, 5.503], [9.354, 1.484, 10.673], [1.004, 1.3, 23.208], [3.972, 6.825, 16.56], [3.599, 3.05, 22.123], [2.144, 8.49, 19.605], [8.847, 6.55, 22.1], [6.079, 2.473, 19.209], [2.482, 4.799, 21.828], [9.027, 6.329, 19.932], [7.727, 4.801, 21.815], [1.96, 4.185, 16.941], [4.97, 3.054, 23.596], [7.412, 10.044, 23.633], [6.264, 1.298, 23.219], [4.128, 0.545, 17.582], [3.6, 6.552, 22.12], [8.758, 4.649, 15.916], [8.845, 10.05, 22.099], [2.156, 3.048, 23.644], [5.378, 6.065, 15.275], [0.497, 7.761, 18.662], [8.804, 4.309, 13.942], [6.264, 4.8, 23.216], [10.214, 3.05, 23.575], [1.008, 4.798, 23.21], [2.768, 2.337, 19.619], [3.727, 9.873, 20.031], [0.105, 4.586, 16.263], [5.009, 1.306, 21.638], [5.009, 8.3, 21.636], [7.413, 6.55, 23.631], [2.155, 6.55, 23.637], [8.874, 10.243, 19.956], [7.728, 8.299, 21.812], [10.256, 1.303, 21.618], [7.977, 5.743, 17.355], [6.295, 7.004, 19.452], [10.257, 8.304, 21.62], [1.096, 10.234, 19.564], [7.322, 0.285, 15.046], [6.266, 8.298, 23.215], [9.974, 9.692, 18.342], [7.412, 3.051, 23.633], [1.008, 8.301, 23.208], [3.553, 8.017, 18.242], [3.597, 10.053, 22.119], [4.968, 10.053, 23.591], [7.881, 7.338, 14.853], [2.154, 10.051, 23.64], [7.602, 9.02, 16.235], [9.8, 1.543, 15.076], [7.714, 1.384, 19.342], [8.299, 8.358, 18.062], [10.215, 6.551, 23.574], [4.968, 6.552, 23.596], [9.123, 2.726, 19.989], [0.676, 1.872, 19.653], [2.403, 5.739, 15.462], [5.349, 8.703, 19.046], [3.381, 5.301, 17.67], [0.498, 5.761, 19.709], [8.845, 3.051, 22.1], [4.494, 1.32, 19.364], [2.481, 1.302, 21.825], [10.256, 4.798, 21.622], [9.679, 9.407, 16.228], [2.483, 8.304, 21.827], [5.007, 4.805, 21.637], [7.859, 2.99, 16.465], [10.212, 10.056, 23.573], [7.728, 1.3, 21.822], [2.725, 2.542, 16.218], [0.219, 10.37, 14.649], [3.183, 0.862, 16.17], [3.243, 1.471, 12.472], [8.344, 1.409, 16.013], [5.776, 8.779, 14.105], [7.84, 6.777, 18.724], [0.328, 6.821, 13.601], [10.214, 4.559, 11.672], [7.975, 0.431, 17.466], [1.748, 10.419, 15.906], [1.339, 3.912, 11.541], [6.2, 10.412, 19.469], [3.448, 8.272, 15.288], [10.378, 1.239, 18.027], [5.624, 0.304, 12.091], [2.201, 6.552, 20.221], [7.267, 10.332, 12.994], [6.694, 6.465, 12.582], [0.899, 4.079, 18.788], [9.194, 9.42, 13.58], [9.081, 7.592, 13.096], [1.795, 5.899, 13.828], [6.243, 7.029, 14.182], [5.851, 8.398, 17.038]]}, "structure_after_r2SCAN": {"cell_angstrom": [10.5, 10.5, 29.0], "elements": "O O O O O Si Si O O O O O O O Si O O Si O O O Si Si Si Si O O Si O O O Si O Si O O O O O O O Si O O O Si O Si O O Si Si O O Si O Si O O Si Si O O O Si O Si O O Si O Si Hf Hf Hf Hf Hf O O O O Hf O O Hf O Hf Hf Hf O O O O Hf O Hf O O O O O O O O O O O O O O O Hf Hf O Hf O Hf O O O Hf O Hf O O O O Hf O Hf O Hf Hf Hf O O O O O O O O O Hf Ge O Ge O Ge O O O O Ge O O O O O Sc O O O Sc Ge Ge O", "tags": "11101111001111100001111010001011000001101101100001000001001011000110000121212121212221212211122211122221221121121221221211112211111121221221221111111111111111111111111", "positions_angstrom": [[1.241, 2.202, 11.12], [2.296, 7.937, 10.655], [2.161, 4.647, 10.148], [6.349, 4.383, 5.838], [6.9, 9.112, 9.161], [4.228, 9.175, 14.234], [3.359, 7.764, 11.859], [4.791, 7.587, 11.131], [3.03, 7.819, 6.19], [0.044, 4.913, 8.568], [10.378, 0.417, 9.921], [7.744, 4.267, 11.642], [8.073, 0.381, 10.799], [5.288, 4.95, 10.952], [2.007, 0.838, 11.671], [4.617, 9.996, 6.358], [5.6, 1.878, 5.844], [1.66, 4.864, 8.624], [2.139, 3.711, 7.592], [3.448, 9.065, 12.81], [7.55, 8.578, 11.776], [6.306, 3.727, 11.244], [2.474, 9.084, 9.512], [7.954, 4.515, 6.102], [5.891, 6.44, 11.037], [3.749, 8.804, 8.539], [10.024, 2.492, 7.524], [2.183, 3.877, 5.971], [6.603, 2.925, 9.87], [4.959, 3.397, 7.917], [4.372, 0.2, 14.716], [9.058, 3.749, 12.4], [3.728, 3.622, 5.541], [8.817, 10.15, 6.238], [9.662, 0.844, 5.506], [1.021, 2.878, 5.376], [1.15, 9.013, 8.537], [5.637, 2.792, 12.376], [6.672, 6.621, 9.618], [2.187, 6.271, 8.029], [3.123, 6.482, 12.774], [4.742, 1.54, 11.809], [5.723, 0.973, 8.317], [9.339, 8.575, 9.991], [2.513, 10.46, 10.366], [6.803, 7.678, 8.389], [1.872, 5.429, 5.563], [10.202, 9.527, 9.02], [5.679, 7.827, 7.22], [1.076, 0.089, 12.725], [5.149, 3.364, 6.29], [10.038, 2.383, 5.896], [9.385, 9.998, 7.739], [8.171, 4.303, 7.717], [5.798, 0.552, 6.734], [4.323, 1.98, 10.257], [9.48, 3.697, 8.466], [8.848, 3.365, 5.356], [9.22, 2.108, 12.179], [4.233, 8.568, 7.025], [7.906, 9.292, 10.399], [9.206, 2.821, 9.788], [7.244, 10.468, 6.355], [8.555, 5.945, 5.585], [9.135, 7.288, 6.305], [1.933, 4.19, 13.15], [5.348, 2.328, 9.066], [8.223, 7.359, 7.664], [0.26, 7.228, 6.482], [1.817, 6.752, 6.518], [8.934, 8.699, 5.503], [9.35, 1.458, 10.652], [1.253, 1.085, 23.084], [4.168, 6.691, 16.504], [3.847, 2.836, 21.999], [2.307, 8.278, 19.524], [9.096, 6.335, 21.975], [6.296, 2.245, 19.105], [2.731, 4.584, 21.703], [9.238, 6.086, 19.797], [7.976, 4.586, 21.691], [2.17, 4.042, 16.822], [5.218, 2.84, 23.472], [7.66, 9.83, 23.509], [6.512, 1.084, 23.095], [4.301, 0.4, 17.428], [3.848, 6.337, 21.996], [8.921, 4.402, 15.892], [9.094, 9.835, 21.974], [2.404, 2.833, 23.52], [5.494, 5.912, 15.144], [0.695, 7.557, 18.532], [8.872, 4.235, 13.913], [6.513, 4.585, 23.092], [10.462, 2.835, 23.45], [1.257, 4.583, 23.086], [2.991, 2.122, 19.492], [3.925, 9.67, 19.924], [0.273, 4.422, 16.206], [5.257, 1.092, 21.513], [5.258, 8.086, 21.512], [7.661, 6.335, 23.506], [2.403, 6.336, 23.512], [9.103, 10.022, 19.851], [7.977, 8.085, 21.688], [10.504, 1.089, 21.494], [8.093, 5.583, 17.21], [6.504, 6.738, 19.415], [10.505, 8.089, 21.496], [1.3, 10.035, 19.424], [7.401, 0.093, 15.034], [6.514, 8.083, 23.09], [10.167, 9.464, 18.226], [7.661, 2.836, 23.508], [1.256, 8.086, 23.083], [3.757, 7.805, 18.222], [3.846, 9.838, 21.995], [5.217, 9.838, 23.467], [7.963, 7.294, 14.721], [2.402, 9.836, 23.516], [7.729, 8.817, 16.224], [9.888, 1.374, 15.0], [7.925, 1.17, 19.269], [8.476, 8.143, 18.005], [10.463, 6.336, 23.45], [5.217, 6.337, 23.472], [9.349, 2.52, 19.87], [0.887, 1.648, 19.51], [2.524, 5.659, 15.425], [5.54, 8.449, 19.074], [3.602, 5.126, 17.567], [0.701, 5.505, 19.592], [9.094, 2.836, 21.976], [4.701, 1.098, 19.222], [2.729, 1.088, 21.7], [10.505, 4.584, 21.498], [9.822, 9.191, 16.107], [2.732, 8.089, 21.702], [5.255, 4.59, 21.513], [8.008, 2.764, 16.479], [10.461, 9.841, 23.449], [7.976, 1.085, 21.697], [2.919, 2.427, 16.059], [0.318, 10.216, 14.568], [3.332, 0.744, 16.042], [3.289, 1.429, 12.474], [8.465, 1.192, 15.974], [5.821, 8.654, 13.979], [8.019, 6.548, 18.634], [0.42, 6.803, 13.598], [10.259, 4.543, 11.643], [8.152, 0.179, 17.408], [1.882, 10.328, 15.781], [1.386, 3.892, 11.529], [6.401, 10.171, 19.349], [3.576, 8.152, 15.262], [10.539, 1.024, 17.903], [5.66, 0.257, 12.027], [2.364, 6.331, 20.12], [7.242, 10.193, 13.006], [6.731, 6.39, 12.475], [1.136, 3.841, 18.668], [9.273, 9.362, 13.436], [9.181, 7.533, 13.004], [1.864, 5.842, 13.82], [6.336, 6.926, 14.084], [6.01, 8.102, 17.001]]}, "run_times": ["melt and quench of 2 cells with the learned potential PET-MAD, 64 runs (167 atoms): 2,068 to 11,118 s each on 4 vCPUs (AMD EPYC, Intel Xeon).", "r²SCAN relaxation, 128 runs (167 atoms): 99 to 1,210 s each on 16 vCPUs (AMD EPYC, Intel Xeon).", "HSE06 single point, 4 runs (167 atoms): 429 to 736 s each on 16 vCPUs (AMD EPYC)."]}